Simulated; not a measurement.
{"formula": "LaPaTe4", "space_group": "P2_1/m", "property": "Bader charges", "method": {"name": "r²SCAN+rVV10, with Bader's analysis of the density", "program": "our DFT code", "known_error": "In our tests on over 100 crystals, our DFT code's and VASP's mean charges of an element differed by 0.01 e in the median, and by about 0.3 e at most, in perchlorates, where our DFT code's match a calculation with all the electrons."}, "notes": ["Sites are numbered by element in the order of the structure's list, and are given only where an element's atoms differ by 0.05 e or more.", "A Bader charge is not an oxidation state: in a salt it's usually smaller, and in an alloy it also counts how the atoms share the space.", "Our own script averages the atoms' charges, and gives any maximum of the density on a bond between two like atoms of a non-metal or metalloid to those atoms.", "Electrons between the atoms, as in an electride, count as an atom's unless the density has a maximum there.", "The values leave out spin–orbit coupling.", "The remaining notes are on the crystal's structure and ground state.", "Few compounds of Pa have been made, so a missing competing phase is likelier than usual.", "A partly filled 5f shell has several states in r²SCAN, and a calculation can end in one that is up to 0.1 eV per atom above the lowest, with another gap and another ranking of the magnetic orders. In our tests, r²SCAN's volumes for metals with moments on uranium, plutonium or americium ran from 6% too small to 15% too large.", "The ground state's moments on protactinium are the spins alone, without the orbital moments that spin–orbit coupling brings. The real moments on protactinium, and their order, may be quite different, and in many such metals they vanish.", "DFT can miss strong correlation in the 5f bands of protactinium, so the real states at the Fermi level may be quite different.", "r²SCAN+rVV10 can give a metal moments that are too large, or that the real one lacks, and can choose the wrong order."], "caution": "The crystal's structure or ground state is in some doubt; see the notes after the results.", "values": {"mean_charges_e": {"La": 1.7, "Pa": 1.86, "Te": -0.89}, "charges_of_unlike_sites_e": {"Te1": -0.98, "Te2": -1.03, "Te3": -0.78}, "mean_basin_volumes_Å3": {"La": 22.9, "Pa": 22.7, "Te": 37.1}}, "structure": {"cell": {"a": 7.347, "b": 6.229, "c": 8.886, "beta": 107.57}, "sites": [["La", "2e", 0.2384, 0.25, 0.4343], ["Pa", "2e", 0.2348, 0.25, 0.9338], ["Te", "2e", 0.9175, 0.25, 0.0966], ["Te", "2e", 0.9222, 0.25, 0.6141], ["Te", "4f", 0.4971, 0.5012, 0.7618]], "relaxed_in": "r²SCAN+rVV10", "starting_structure": "a calculated one from the Alexandria database"}, "ground_state": {"method": "r²SCAN+rVV10", "program": "our DFT code", "energy_above_hull_meV_per_atom": 32, "magnetic_order": "antiferromagnetic", "kind_of_order_is_decided_in_this_method": false}, "notes_on_the_results": {"notes": ["The remaining notes are on the crystal's structure and ground state.", "The magnetic order is undecided, since the lowest states are too close to rank with confidence.", "Spin–orbit coupling takes the ground state's density of states at the Fermi level from 0.23 to 0.35 per eV per atom."]}, "run_times": {"this_property": ["Our DFT code, r²SCAN+rVV10 single point with Bader charges (24 atoms, 120 k-points, spin-polarised): 4.2 min on 16 vCPUs (Intel Xeon)."]}}